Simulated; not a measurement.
{"formula": "TiSn2O4", "space_group": "P4_2/mbc", "property": "electronic permittivity and Born charges", "method": {"name": "HSE06 perturbation theory, with the ions held, on the structure from r²SCAN", "program": "dft", "known_error": "In our tests of HSE06 on 19 crystals without moments, the electronic permittivity was typically 2% from the measured one, and at worst 35% too low."}, "notes": ["The indices and the reflectance, at normal incidence, hold well below the gap and above the vibrations, and the polarisability is by Clausius and Mossotti's relation. A single permittivity is a mean over directions, and the single index and the reflectance follow from the mean electronic permittivity. The principal indices are listed lowest first, and the birefringence is their spread.", "Tensors have x along a and y in the plane of a and b, and a Born tensor is that of the atom at its site's listed position, with a row for each direction of the field. An element's sites are numbered in the structure's order.", "The structure's stability wasn't tested in HSE06.", "The values leave out spin–orbit coupling.", "The remaining notes are on the crystal's structure and ground state.", "The gap in r²SCAN is typically 20 to 30% too narrow, by our tests."], "caution": "Some of these results are doubtful; see the notes after them.", "structure": {"cell": {"a": 8.533, "c": 5.923}, "sites": [["Ti", "4d", 0, 0.5, 0.25], ["Sn", "8h", 0.148, 0.1633, 0], ["O", "8g", 0.3366, 0.8366, 0.25], ["O", "8h", 0.0979, 0.6192, 0]], "relaxed_in": "r²SCAN", "starting_structure": "a calculated one from the Materials Project"}, "values": {"electronic_permittivity": 5.94, "refractive_index": 2.44, "principal_refractive_indices": [2.413, 2.413, 2.482], "birefringence": 0.069, "reflectance_below_the_gap": 0.175, "electronic_polarisability_Å3_per_formula_unit": 16.0, "electronic_permittivity_tensor": [[5.82, 0, 0], [0, 5.82, 0], [0, 0, 6.16]], "born_charges_e": [{"site": "Ti", "mean": 5.62, "tensor": [[4.98, -0.86, 0], [-0.86, 4.98, 0], [0, 0, 6.89]]}, {"site": "Sn", "mean": 3.06, "tensor": [[3.1, -0.53, 0], [-0.51, 3.45, 0], [0, 0, 2.63]]}, {"site": "O1", "mean": -2.84, "tensor": [[-2.92, -0.76, 0.84], [-0.76, -2.92, -0.84], [1.08, -1.08, -2.69]]}, {"site": "O2", "mean": -3.02, "tensor": [[-3.65, -0.69, 0], [-0.78, -2.04, 0], [0, 0, -3.38]]}]}, "ground_state": {"method": "r²SCAN", "program": "dft", "energy_above_hull_meV_per_atom": 22, "magnetic_order": "none"}, "notes_on_the_results": {"notes": ["The field's k-mesh was a little too coarse. So the response is corrected by two thirds of the change that r²SCAN shows from that mesh to a converged one, since HSE06's electronic permittivity changed by about that share in our tests. Uncorrected, its mean is 5.88.", "Where the gap without exact exchange is narrow or closed, as it is here, HSE06's electronic permittivity can be far off."]}, "run_times": {"this_property": ["HSE06 single point (28 atoms, 24 k-points): 2.8 min on 16 vCPUs (Intel Xeon).", "HSE06 DFPT permittivity and Born charges with their ground state (28 atoms, 24 k-points): 46 min on 16 vCPUs (AMD EPYC).", "r²SCAN DFPT permittivity and Born charges with their ground state, 2 runs (28 atoms): 1.9 min (24 k-points) and 5.5 min (54 k-points, 360-point k-mesh for the field's response in a reduced basis) on 16 vCPUs (AMD EPYC).", "Together these used 15 vCPU-hours."]}}